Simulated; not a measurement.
{"formula": "SrCl2", "space_group": "Fm-3m", "property": "the optical frequencies, with the atoms that move in each", "method": {"name": "lattice dynamics at Γ, starting from the crystal as relaxed in revPBE+D3", "program": "our DFT code", "run_in": "revPBE+D3", "as_run": ["Our DFT code calculated the vibrations at Γ by perturbation theory in revPBE+D3, for the relaxed crystal."], "in_general": "The harmonic frequencies at the zone centre of the primitive cell are calculated in the ground state's own method and magnetic order, for a metal or an insulator. They leave out the longitudinal shift, anharmonicity and the rest of the zone, so they can't show that a crystal is stable. Against 15 or more crystals' measurements, r²SCAN's and HSE06's highest frequency was typically 2 or 3% off, more if soft. Our DFT code gives the force constants, or VASP the forces on displaced atoms, from which our own scripts take them. The scripts impose the crystal's symmetry and the acoustic sum rule, and find the modes."}, "notes": ["Our DFT code calculated the vibrations at Γ by perturbation theory in revPBE+D3, for the relaxed crystal."], "structure": {"cell": {"a": 6.981}, "sites": [["Sr", "4a", 0, 0, 0], ["Cl", "8c", 0.25, 0.25, 0.25]], "relaxed_in": "revPBE+D3", "starting_structure": "a measured one from the Crystallography Open Database"}, "values": {"lowest_optical_vibration_at_Γ_in_cm⁻¹": 136, "highest_vibration_at_Γ_without_the_longitudinal_shift_in_cm⁻¹": 183}, "notes_on_the_results": {"notes": ["Optical vibrations at Γ in cm⁻¹, each with the element that has the largest share of its kinetic energy: 136 (×3, 55% Cl), 183 (×3, 100% Cl). In a polar crystal these are the transverse frequencies.", "Each element's frequency in cm⁻¹, if one of its atoms moved in every primitive cell, all in step, with the other atoms held, as a root mean square over sites and directions: Sr 91 and Cl 148. The root mean square of all the frequencies at Γ, with the three acoustic ones as zero, is 132 cm⁻¹."]}, "run_times": {"this_calculation": ["Our DFT code, revPBE+D3 DFPT Γ-point phonons with their ground state (3 atoms, 5×5×5 k-mesh): 7 s on 4 vCPUs (Intel Xeon)."]}}